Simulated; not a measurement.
{"formula": "KCuS", "space_group": "Pnma", "property": "point defect", "of": {"defect": "P on S's site"}, "method": {"name": "r²SCAN+rVV10 supercell at one k-point, searched from several starting structures in PBEsol, corrected for its size, and set against HSE06's band edges", "program": "VASP 6.6.1, with our DFT code for the band edges and the permittivity, our DFT code for the search for higher spins, and pydefect 0.10.1 for the correction", "known_error": "Twenty-four acceptors' levels were 0.26 eV from measured ones on average, and mostly too deep, and localised holes were up to 0.8 eV too deep; formation energies were 0.5 eV off for Schottky and Frenkel pairs, nearly all in halides, and a like calculation of neutral oxygen vacancies was 0.8 eV off."}, "notes": ["Charges from +1 to −1 were calculated, in a supercell of 48 atoms whose images lie 12.1 Å apart. There, at one mean-value k-point, away from Γ, VASP relaxed eight defect structures with PBEsol, and then, with r²SCAN+rVV10, the best at each charge that the defect held. A relaxation stops, often at its first step in the second functional, once it is predicted to gain under 4 meV more in the first or 8 meV in the second, and that gain is counted. One that runs out of steps may have up to 50 meV left. The size correction (after Kumagai and Oba) uses a static permittivity of 5.1 to 6.7 by axis.", "The remaining notes are on the crystal's structure and ground state.", "A real form can lie above another if it is made at high pressure or temperature. DFT can also misrank two forms, as r²SCAN puts rutile above anatase, and hcp Co above bcc.", "r²SCAN+rVV10 puts Cu's and Ag's filled d levels too high, so such a compound's gap is typically 0.6 to 1.1 eV too narrow, and can close."], "caution": "Some of these results are doubtful; see the notes after them.", "structure": {"cell": {"a": 10.629, "b": 5.224, "c": 6.179}, "sites": [["K", "4c", 0.1556, 0.25, 0.4791], ["Cu", "4a", 0, 0, 0], ["S", "4c", 0.4114, 0.25, 0.7278]], "relaxed_in": "r²SCAN+rVV10", "starting_structure": "a calculated one from the Materials Project"}, "values": {"host_band_gap_eV": 2.94, "stable_charges": null, "transition_levels": [{"charges": "+1/0", "above_valence_band_eV": null, "below_conduction_band_eV": null}, {"charges": "0/-1", "above_valence_band_eV": 1.67, "below_conduction_band_eV": 1.27, "kind": "hole localised at the defect"}], "formation_energy_with_fermi_level_at_valence_band_top_eV": {"+1": null, "0": 1.74, "-1": 3.41}, "formation_energy_with_fermi_level_in_mid_gap_eV": 1.74, "growth_for_these_energies": {"favours_the_defect": "most", "chemical_potentials_from_elements_at_0_K_eV": {"P": -0.6, "S": -1.24}, "in_equilibrium_with": ["the phases into which the crystal would decompose, in its place", "elemental Cu", "solid K₃Cu₄S₄ from the Materials Project", "solid K₃CuS₂ (structure by analogy)", "solid K₃PS₄ from the Materials Project"]}, "unpaired_electrons": {"+1": null, "0": 1, "-1": 0}}, "ground_state": {"method": "r²SCAN+rVV10", "program": "our DFT code", "energy_above_hull_meV_per_atom": 24, "magnetic_order": "none"}, "notes_on_the_results": {"notes": ["Aligned by the mean electrostatic potential, HSE06's valence-band top lies 0.70 eV below r²SCAN+rVV10's, and its conduction-band bottom 0.34 eV above r²SCAN+rVV10's, whose gap is 1.90 eV with the supercell's settings. Unless it is said below, a deep level stays put while those edges move, so its depth changes by that edge's shift.", "The level (+1/0) isn't settled, since if the localised hole comes out too deep, it comes out too near the valence band. At the level (0/−1) the hole is localised on and around one P (one with 2 Cu and 4 K neighbours). Its energy is taken from the orbital that it empties, in the distorted cell with that orbital filled, since r²SCAN would spread it out, and moves with the valence-band top from r²SCAN to HSE06. In our tests holes that spread this far over their neighbours came out 0.2 to 0.3 eV too deep in a cell of the usual size.", "At a charge of −1, it has 2 Cu at 2.15 Å, where S had 2 Cu at 2.14 Å. At a charge of +1, it has 2 Cu at 2.15 Å, where S had 2 Cu at 2.14 Å. At a charge of 0 the defect has the localised hole. 28% of its orbital is on one P, with 45% in all on two Cu and 7% on one K nearby. The P's 2 bonds to Cu, of 2.15 Å, shorten by 0.01 Å, and its 4 bonds to K, of 3.14 to 3.19 Å, lengthen by between 0.01 and 0.06 Å.", "These energies put the crystal 24 meV per atom above its competing phases of other formulas, which is within the functional's error, so it is taken as level with them, which narrows the chemical potentials' range or fixes them.", "Where a closed shell's last filled and first empty orbitals lay close in energy and were at least partly localised, our DFT code relaxed it in r²SCAN+rVV10 both without spin and as a triplet. For the charge of +1, where they lay 0.01 eV apart, the triplet was then relaxed in VASP too, and there it lies 0.40 eV higher than the closed shell once the spread carriers have moved with the band edges (0.30 eV lower before). So the spin at +1 is unsure in r²SCAN+rVV10. No state with opposed spins and no net moment was sought.", "For the charge of +1 the higher spin is passed over only for how its spread carriers are counted. With the true, wider gap the defect might hold them otherwise than in r²SCAN+rVV10, and that spin might then be the lower. So the energy at a charge of +1 turns on that, and isn't settled. That leaves the list of stable charges and the level (+1/0) unsettled.", "The following capture's numbers are only for information, and aren't settled, since the carrier is loosely trapped, and in GaN such a one's emission came out 0.8 eV too low. At a charge of 0 the defect can capture an electron from the conduction-band bottom, which frees 1.27 eV. The atoms then move, by 1.6 amu^½ Å in mass-weighted distance, and give 0.25 eV to phonons, so the emission peaks at 1.02 eV. Of that relaxation, 0.15 eV is the correction for the cell's size, mostly for the ions' polarisation beyond it. The motion and its forces are only those within the cell. By the forces that set off that motion, the phonons' mean energy is 26 meV, and so the Huang–Rhys factor is 9.6. That makes the band 0.19 eV wide at half its height in the cold, and 0.28 eV at 300 K. The two states' parabolas cross 1.1 eV up, which is the classical barrier to capture without light. Any error in HSE06's gap passes into these energies.", "This method gives each carrier all of its band edge's move from r²SCAN to HSE06, or none of it, though a carrier may really take a part. Carriers that several atoms near the defect share are given none, which may leave the calculated state too low at a charge of +1. So the energy at a charge of +1 turns on that, and isn't settled. That leaves the same results unsettled.", "Only the nearest neighbours are listed, so longer bonds may be left out. HSE06 often makes so wide a gap too narrow, by a few tenths of an eV or, in the widest, by over 2 eV, so levels may lie further from one edge or both than is given, and one just inside the true gap may be missed. The edges' error also passes into the formation energies of charged states, and of those with a shallow or localised carrier.", "With two or more holes, this defect may have a lower structure than the search found, since the atoms around it can then bond or move in more ways than were tried. So the values that this is likeliest to change aren't given, and the others are for the structures that were found.", "The remaining notes are on the crystal's structure and ground state.", "Another structure of this formula, one from Alexandria in space group Cmcm, lies 12 meV per atom below the crystal."]}, "run_times": {"this_property": ["Our DFT code, r²SCAN single point, 2 runs (12 atoms): 11 s (36 k-points) and 14 s (108 k-points) on 4 vCPUs (AMD EPYC).", "Our DFT code, r²SCAN single point with band energies (12 atoms, 36 k-points, bands at 67 k-points): 7 s on 16 vCPUs (AMD EPYC).", "Our DFT code, r²SCAN single point with band energies (12 atoms, 36 k-points, bands at 15 k-points): 12 s on 4 vCPUs (AMD EPYC).", "Our DFT code, HSE06 single point with band energies (12 atoms, 32 k-points, bands at 1 k-point): 89 s on 16 vCPUs (AMD EPYC).", "Our DFT code, r²SCAN single point with band energies (12 atoms, 64 k-points, bands at 4 k-points): 13 s on 4 vCPUs (AMD EPYC).", "Our DFT code, r²SCAN DFPT Γ-point phonons, permittivity and Born charges with their ground state (12 atoms, 48 k-points, further k-points of its own for the field's response): 76 s on 16 vCPUs (AMD EPYC).", "pydefect, finite-size charge corrections, 15 runs: 2 to 4 s each on 4 vCPUs, summing to 33 s.", "Our DFT code, r²SCAN+rVV10 relaxation of a supercell's atoms, to compare its spins, 2 runs (48 atoms, 1 k-point, 1 step): 71 s and 2.4 min (spin-polarised) on 4 vCPUs (Intel Xeon).", "Its runs, timed or not, include those on the perfect crystal, and any on an element, but not those behind its hull of competing phases."]}}